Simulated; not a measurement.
{"formula": "BaScF6", "space_group": "R-3m", "property": "magnetocrystalline anisotropy and orbital moments", "method": {"name": "r²SCAN with spin–orbit coupling, by second variation with a local stand-in for r²SCAN's exchange–correlation kernel in the spins' response", "program": "dft", "known_error": "On 20 ferromagnetic metals in our tests, given their measured structures and orders, it had the measured easy direction for 15 and the anisotropy constant within a factor of two for 10, but another order can reverse its sign."}, "notes": ["These values belong to the calculated collinear order, which may well not be the real one, and another order would have others.", "The finest k-mesh has 2,600 points, with 76 empty bands and a smearing of 0.1 eV.", "The remaining notes are on the crystal's structure and ground state.", "r²SCAN can give a metal moments that are too large, or that the real one lacks, and can choose the wrong order."], "caution": "The crystal's structure or ground state is in some doubt; see the notes after the results.", "values": {"anisotropy_constant_MJ_per_m3": null}, "structure": {"cell": {"a": 7.426, "c": 7.579}, "sites": [["Ba", "3a", 0, 0, 0], ["Sc", "3b", 0, 0, 0.5], ["F", "18h", 0.1213, 0.8787, 0.6674]], "relaxed_in": "r²SCAN", "starting_structure": "a calculated one from the Alexandria database"}, "ground_state": {"method": "r²SCAN", "program": "dft", "energy_above_hull_meV_per_atom": 129, "magnetic_order": "ferromagnetic", "kind_of_order_is_decided_in_this_method": false}, "notes_on_the_results": {"notes": ["None of the figures below is given as a value, since it is an oxide or a halide that comes out as a metal, which is often false and then spoils the anisotropy.", "Spin–orbit coupling is added to the collinear state by second variation. In r²SCAN the spin moments within atomic spheres are F 0.17 μB. The net spin moment gives μ₀M = 0.10 T.", "The easy axis comes out as c. Spins at right angles to it, along a, cost 0.0323 meV per magnetic atom more, so K = 0.257 MJ/m³, to within about 0.044 from the k-points and their smearing.", "Orbital moments within atomic spheres, in second variation, with the spins along c and then along a, and positive where parallel to the atom's spin: F 0.006 and 0.003 μB.", "The remaining notes are on the crystal's structure and ground state.", "The magnetic order is undecided, since the lowest states are too close to rank with confidence.", "The crystal's carriers and moments are those of holes in its anions' p bands. A functional without exact exchange spreads such holes too far, and so can a hybrid on the same symmetric structure. A real crystal would probably trap them, on single anions or in bonds between two, and not be a magnetic metal."]}, "run_times": {"this_property": ["r²SCAN single point with force-theorem magnetic anisotropy (8 atoms, 325 k-points, spin-polarised): 47 s on 4 vCPUs (AMD EPYC).", "r²SCAN single point with force-theorem magnetic anisotropy (8 atoms, 325 k-points, 2,600-point k-mesh for the non-self-consistent bands, spin-polarised): 42 s on 16 vCPUs (AMD EPYC).", "pymatgen, Ewald sums of magnetic dipoles: 1 s on 4 vCPUs (Intel Xeon).", "Together these used 14 vCPU-minutes."]}}